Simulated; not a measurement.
{"material": "amorphous SiO₂/largely crystalline HfO₂ with an oxide layer of 75% P and 25% Nb", "family": "dipole layers between amorphous silica and largely crystalline hafnia", "design": {"dopant": "Nb", "codopant": "P", "share": 75}, "added_cations_1e14_per_cm2": {"Nb": 1.81, "P": 5.44}, "method": "Learned potentials made this structure. NEP89 quenched the two films, and PET-MAD relaxed them, and then, with every mass set to 25 u, melted the middle of the stack at 5000 K, held it at 3200 K for 4.5 ps, cooled it to 1400 K in 9 ps and then to 100 K, and relaxed it. r²SCAN at 500 eV (PAW, Γ point, dipole correction) then relaxed it for up to 12 steps, towards 0.12 eV/Å. Atoms tagged 0 stayed where the potentials put them, and those tagged 2 moved as one body. The undoped stacks' and crystalline oxides' values were calculated beforehand in the DFT code, with the same PAW files. A threshold shift is the vacuum step of a blank, which is the same stack with a layer of HfO₂, less this stack's. Each film's order is measured by the strongest Bragg peak of its outermost 12 cations, which is 1 in a perfect crystal. With only that many atoms, even a glass has a sizeable peak by chance. They are mostly atoms that are held during the melt, so either film can be less ordered nearer the layer. A cell counts only if a chain of bonds to oxygen joins the silica to the hafnia. By our own rule, a bond is within 1.25 times the sum of two covalent radii, or 3.1 Å for Ag, Cd, Hg, Tl, Pb, Bi and Po. This test wasn't applied to the blank's cells, or to those of the check against measurements. In trials with P alone, no chain of bonds joined the silica to the hafnia in 3 of 16 cells. The shift of such a cell is that of two separate faces with the oxide between them, and not of a bonded gate stack.", "check_against_measurements": "This method missed its check: for six elements, differences between mean shifts were 0.32 V off, where 0.25 was allowed and predicting no change gives 0.44. That supports a large change's direction, and not its size. The other quantities are unchecked. No measured shift was compared for Nb. No measured shift was compared for P.", "limits": "There is no silicon channel, gate metal or fixed charge, and the layer was put at the interface by hand. The potentials have no explicit long-range electrostatics. PET-MAD's energies favour large dipoles more than r²SCAN's do, so it probably exaggerates differences between layers. The slab's free faces can set its gap. The melt's height is fixed by an assumed volume for each oxide, which the added thickness mostly repeats.", "zero_of_the_shifts": "The blank only adds HfO₂ to HfO₂, which should shift nothing, yet its vacuum step lies 0.26 ± 0.05 V from that of the stack with no layer, for an unknown cause. So the zero of these shifts is unsure by about that much, and those from the blank were mostly more negative than the measured ones.", "threshold_shift_of_all_cells_V": {"mean": -0.595, "standard_error": 0.086, "cells": 114, "mean_from_the_stack_with_no_layer": -0.318}, "r2SCAN": {"vacuum_step_hafnia_less_silica_eV": 0.347, "slab_gap_eV": 3.76, "highest_filled_state_shares": {"O": 0.95, "Si": 0.0, "Hf": 0.04, "P": 0.0, "Nb": 0.0}, "lowest_empty_state_shares": {"O": 0.68, "Si": 0.25, "Hf": 0.01, "P": 0.01, "Nb": 0.04}, "threshold_shift_V": -1.437, "largest_force_left_eV_per_angstrom": 0.688, "dopants": {"Nb": {"effective_coordination_number": 4.52, "oxygen_bond_angstrom": 1.907, "share_of_its_oxygens_on_Si": 0.0, "share_of_its_oxygens_on_Hf": 1.0}, "P": {"effective_coordination_number": 3.86, "oxygen_bond_angstrom": 1.538, "share_of_its_oxygens_on_Si": 0.39, "share_of_its_oxygens_on_Hf": 0.48}}, "strongest_Bragg_peak_of_the_outermost": {"Hf": 0.9, "Si": 0.53}, "fewest_bonds_to_cut_to_part_the_films": 4, "Si_O_Si_bridges": 43, "oxygens_on_one_Si": 10, "O_O_bonds": 0}, "structure_from_the_learned_potentials": {"cell_angstrom": [10.5, 10.5, 30.0], "elements": "O O O Si O O Si Si O O O O O O Si O O Si Si O O O Si O O Si Si Si Si O O O Si Si O O O O O O O O O Si O Si O O O O O O Si Si Si O Si O Si O Si O O Si O Si Si O O O O O O O Hf Hf O O O Hf O O O Hf O Hf Hf O O O O Hf O Hf O O Hf O Hf O Hf O O Hf O Hf O O O O O O Hf O O O O Hf Hf Hf O O O O O Hf O Hf O O O Hf Hf Hf O O Hf O Hf O O O O O O O P P O O O O O O Nb O P O O Nb O O O O O P P O O P O O", "tags": "0101010001001100011110011111000000101000011100110011001110000000111100112121111221111222211111112111122221221222211122112221111212112112212211211111111111111111111111111111", "positions_angstrom": [[1.491, 1.993, 8.711], [2.232, 4.013, 10.158], [9.067, 2.102, 5.206], [3.716, 9.565, 13.456], [9.126, 8.83, 7.363], [3.389, 5.555, 11.906], [10.117, 4.784, 8.087], [3.852, 3.66, 6.374], [1.049, 8.034, 7.43], [5.053, 8.639, 10.006], [8.272, 7.332, 5.363], [5.706, 0.946, 7.932], [7.537, 2.263, 9.459], [0.291, 10.108, 9.043], [5.2, 6.271, 6.989], [8.322, 10.027, 5.168], [3.523, 3.583, 7.935], [0.706, 1.0, 9.777], [2.498, 4.192, 11.731], [1.976, 5.537, 14.617], [7.49, 7.596, 10.118], [2.605, 4.09, 5.462], [10.39, 8.672, 8.366], [1.711, 0.734, 11.054], [10.103, 6.007, 14.008], [8.79, 2.962, 10.24], [6.555, 8.88, 10.452], [8.69, 6.2, 13.192], [1.323, 4.971, 5.837], [8.034, 4.657, 5.559], [4.728, 7.453, 5.983], [4.507, 6.543, 8.436], [7.152, 0.854, 8.684], [3.943, 8.838, 6.279], [2.755, 7.514, 10.184], [4.949, 4.838, 6.285], [9.119, 6.221, 11.636], [9.481, 3.463, 7.383], [6.614, 1.457, 5.487], [8.233, 0.871, 7.464], [0.058, 4.29, 5.097], [7.217, 10.136, 9.702], [3.013, 2.786, 12.345], [3.926, 7.9, 9.103], [1.112, 4.947, 7.465], [1.286, 8.006, 5.817], [9.573, 4.325, 9.621], [3.78, 1.888, 10.069], [4.82, 10.1, 5.852], [6.773, 6.34, 7.25], [8.042, 3.312, 11.71], [10.118, 7.639, 9.592], [9.26, 3.594, 5.766], [5.319, 1.043, 6.342], [2.804, 2.853, 9.156], [3.666, 8.205, 12.549], [3.161, 1.362, 11.51], [9.29, 6.03, 7.448], [9.034, 8.709, 5.739], [0.013, 8.662, 5.089], [8.076, 6.075, 6.366], [2.578, 8.879, 5.429], [1.52, 6.485, 5.34], [8.101, 0.973, 5.842], [6.68, 9.143, 12.076], [2.854, 7.098, 11.761], [8.993, 7.535, 10.715], [1.385, 7.006, 12.574], [3.565, 8.89, 7.858], [4.25, 2.17, 5.946], [4.024, 0.296, 12.371], [9.925, 1.802, 10.376], [6.948, 5.547, 24.204], [1.663, 2.613, 20.703], [4.236, 5.784, 24.304], [4.659, 9.192, 20.706], [3.358, 3.063, 17.529], [2.899, 6.807, 18.841], [7.517, 5.53, 18.731], [4.352, 1.882, 24.344], [8.26, 0.433, 24.346], [8.604, 8.187, 17.183], [6.816, 9.546, 18.876], [9.999, 8.824, 20.772], [0.588, 8.694, 18.963], [7.017, 7.475, 23.518], [1.454, 3.74, 22.735], [5.314, 7.497, 24.737], [0.033, 3.664, 24.324], [9.964, 0.452, 16.493], [3.53, 10.114, 22.175], [7.494, 3.658, 18.081], [4.574, 4.346, 19.654], [10.33, 1.697, 20.272], [8.4, 1.302, 21.715], [6.001, 7.74, 16.525], [9.61, 9.255, 24.139], [1.169, 4.65, 17.127], [3.885, 6.146, 20.446], [2.508, 4.794, 21.11], [7.353, 0.796, 19.63], [8.076, 8.233, 24.911], [8.363, 6.357, 22.373], [9.226, 5.284, 23.898], [5.743, 2.131, 22.911], [2.435, 8.506, 18.022], [2.766, 2.291, 23.262], [4.946, 5.571, 22.49], [8.598, 2.503, 19.355], [2.382, 5.197, 23.741], [3.03, 0.173, 24.503], [8.535, 9.188, 22.429], [6.438, 4.053, 22.756], [2.552, 0.379, 17.109], [3.868, 1.7, 19.623], [3.752, 9.656, 19.01], [10.309, 6.944, 24.384], [4.225, 9.111, 23.974], [7.009, 7.627, 18.454], [2.572, 3.863, 15.848], [4.683, 3.832, 24.818], [5.544, 0.192, 24.464], [8.071, 3.471, 23.802], [4.465, 4.147, 14.955], [8.544, 7.6, 19.916], [8.898, 5.664, 20.552], [7.439, 4.321, 21.114], [9.437, 1.976, 23.681], [1.709, 2.324, 15.177], [0.258, 0.527, 24.291], [0.728, 10.477, 20.978], [4.361, 1.126, 17.682], [6.88, 0.291, 22.838], [1.32, 0.398, 15.636], [10.291, 4.853, 19.236], [2.929, 7.525, 24.2], [1.739, 0.395, 22.77], [6.273, 1.939, 18.338], [1.345, 7.002, 22.992], [5.85, 8.946, 22.571], [0.265, 2.03, 22.289], [10.281, 4.89, 22.178], [0.887, 8.971, 23.107], [5.974, 0.32, 20.965], [0.339, 7.15, 21.233], [6.66, 3.791, 16.183], [0.077, 3.997, 17.988], [4.955, 8.749, 16.054], [8.997, 2.782, 14.013], [2.353, 9.967, 14.176], [3.344, 7.714, 21.558], [0.638, 2.629, 18.472], [4.946, 9.129, 14.498], [7.947, 7.587, 13.586], [9.887, 9.407, 17.542], [8.315, 10.111, 13.836], [7.898, 3.399, 13.292], [9.296, 3.835, 17.154], [6.418, 2.954, 13.777], [3.032, 3.297, 19.524], [0.927, 8.881, 16.507], [5.222, 10.066, 16.75], [1.061, 4.552, 12.506], [9.12, 8.819, 11.763], [9.302, 10.469, 19.304], [1.035, 5.775, 13.485], [5.639, 3.19, 15.216], [3.562, 8.18, 16.333], [5.512, 7.418, 19.927], [8.028, 9.037, 12.915], [5.07, 1.883, 15.717], [7.716, 4.973, 13.512]]}, "structure_after_r2SCAN": {"cell_angstrom": [10.5, 10.5, 30.0], "elements": "O O O Si O O Si Si O O O O O O Si O O Si Si O O O Si O O Si Si Si Si O O O Si Si O O O O O O O O O Si O Si O O O O O O Si Si Si O Si O Si O Si O O Si O Si Si O O O O O O O Hf Hf O O O Hf O O O Hf O Hf Hf O O O O Hf O Hf O O Hf O Hf O Hf O O Hf O Hf O O O O O O Hf O O O O Hf Hf Hf O O O O O Hf O Hf O O O Hf Hf Hf O O Hf O Hf O O O O O O O P P O O O O O O Nb O P O O Nb O O O O O P P O O P O O", "tags": "0101010001001100011110011111000000101000011100110011001110000000111100112121111221111222211111112111122221221222211122112221111212112112212211211111111111111111111111111111", "positions_angstrom": [[1.491, 1.993, 8.711], [2.221, 4.012, 10.161], [9.067, 2.102, 5.206], [3.99, 9.628, 13.242], [9.126, 8.83, 7.363], [3.494, 5.565, 11.808], [10.117, 4.784, 8.087], [3.852, 3.66, 6.374], [1.049, 8.034, 7.43], [5.144, 8.618, 9.935], [8.272, 7.332, 5.363], [5.706, 0.946, 7.932], [7.559, 2.253, 9.468], [0.293, 10.108, 9.04], [5.2, 6.271, 6.989], [8.322, 10.027, 5.168], [3.523, 3.583, 7.935], [0.728, 0.997, 9.784], [2.591, 4.201, 11.719], [2.22, 5.793, 14.52], [7.585, 7.574, 10.071], [2.605, 4.09, 5.462], [10.39, 8.672, 8.366], [1.793, 0.738, 11.008], [10.28, 6.141, 14.009], [8.821, 2.964, 10.245], [6.637, 8.846, 10.409], [8.855, 6.299, 13.219], [1.323, 4.971, 5.837], [8.034, 4.657, 5.559], [4.728, 7.453, 5.983], [4.507, 6.543, 8.436], [7.152, 0.854, 8.684], [3.943, 8.838, 6.279], [2.8, 7.578, 10.166], [4.949, 4.838, 6.285], [9.254, 6.268, 11.651], [9.481, 3.463, 7.383], [6.614, 1.457, 5.487], [8.233, 0.871, 7.464], [0.058, 4.29, 5.097], [7.27, 10.115, 9.658], [3.134, 2.776, 12.259], [3.964, 7.915, 9.092], [1.112, 4.947, 7.465], [1.286, 8.006, 5.817], [9.601, 4.327, 9.61], [3.826, 1.912, 9.959], [4.82, 10.1, 5.852], [6.773, 6.34, 7.25], [8.099, 3.395, 11.675], [10.183, 7.614, 9.567], [9.26, 3.594, 5.766], [5.319, 1.043, 6.342], [2.788, 2.87, 9.145], [3.873, 8.173, 12.492], [3.271, 1.365, 11.403], [9.29, 6.03, 7.448], [9.034, 8.709, 5.739], [0.013, 8.662, 5.089], [8.076, 6.075, 6.366], [2.578, 8.879, 5.429], [1.52, 6.485, 5.34], [8.101, 0.973, 5.842], [6.761, 9.103, 12.018], [2.981, 7.119, 11.721], [9.076, 7.545, 10.706], [1.49, 7.075, 12.465], [3.565, 8.89, 7.858], [4.25, 2.17, 5.946], [4.263, 0.277, 12.065], [9.95, 1.798, 10.381], [7.451, 6.089, 23.876], [1.894, 3.238, 19.994], [4.739, 6.326, 23.976], [5.184, 9.64, 20.366], [3.541, 3.379, 17.423], [3.28, 7.098, 18.538], [7.88, 6.076, 18.484], [4.855, 2.423, 24.015], [8.763, 0.974, 24.018], [8.872, 8.689, 16.837], [6.89, 9.916, 18.671], [10.444, 9.347, 20.478], [0.973, 9.169, 18.67], [7.52, 8.016, 23.19], [1.956, 4.282, 22.407], [5.817, 8.039, 24.409], [0.536, 4.206, 23.995], [10.295, 0.773, 16.125], [3.993, 10.548, 21.831], [7.473, 4.152, 18.033], [5.261, 4.77, 19.179], [10.604, 2.198, 19.967], [8.961, 1.873, 21.483], [6.313, 8.028, 16.274], [10.113, 9.796, 23.811], [1.172, 4.821, 16.718], [4.416, 6.566, 20.114], [3.263, 5.037, 20.858], [7.647, 1.179, 19.199], [8.579, 8.774, 24.582], [8.866, 6.899, 22.045], [9.729, 5.826, 23.57], [6.246, 2.673, 22.582], [2.759, 8.807, 17.764], [3.269, 2.832, 22.934], [5.449, 6.113, 22.161], [8.666, 2.952, 19.129], [2.884, 5.738, 23.413], [3.533, 0.715, 24.175], [9.038, 9.73, 22.101], [6.941, 4.594, 22.428], [2.821, 0.668, 16.862], [4.328, 1.981, 19.507], [4.085, 9.979, 18.713], [10.812, 7.486, 24.056], [4.728, 9.653, 23.645], [7.404, 8.028, 18.155], [2.763, 4.068, 15.718], [5.186, 4.373, 24.49], [6.047, 0.734, 24.136], [8.574, 4.013, 23.474], [4.597, 4.466, 14.688], [9.0, 8.135, 19.558], [9.374, 6.202, 20.218], [7.912, 4.878, 20.778], [9.94, 2.518, 23.352], [2.013, 2.564, 14.869], [0.761, 1.068, 23.963], [1.116, 11.038, 20.638], [4.631, 1.33, 17.488], [7.383, 0.833, 22.51], [1.647, 0.665, 15.354], [10.53, 5.07, 18.927], [3.432, 8.066, 23.871], [2.242, 0.936, 22.442], [6.487, 2.225, 17.967], [1.848, 7.544, 22.664], [6.353, 9.487, 22.242], [0.84, 2.587, 21.952], [10.83, 5.462, 21.85], [1.39, 9.512, 22.778], [6.438, 0.862, 20.685], [0.814, 7.676, 20.891], [6.671, 4.162, 16.068], [0.078, 4.228, 17.62], [5.272, 9.032, 15.803], [9.172, 2.888, 13.922], [2.637, 10.134, 13.894], [3.77, 8.121, 21.169], [0.462, 2.774, 17.963], [5.279, 9.333, 14.232], [8.104, 7.687, 13.581], [10.224, 9.812, 17.251], [8.34, 10.23, 13.717], [8.04, 3.508, 13.266], [9.219, 4.308, 16.912], [6.568, 3.1, 13.725], [3.644, 3.633, 19.367], [1.237, 9.171, 16.229], [5.54, 10.383, 16.42], [1.204, 4.611, 12.553], [9.194, 8.871, 11.691], [9.603, 10.892, 18.976], [1.197, 5.894, 13.456], [5.72, 3.51, 15.087], [3.872, 8.494, 16.065], [5.982, 7.806, 19.692], [8.114, 9.104, 12.852], [5.08, 2.224, 15.552], [7.883, 5.076, 13.507]]}, "notes_on_the_results": {"note": "This is one small cell. Its step scatters from cell to cell by 0.6 to 1.2 V, depending on the layer, so only the mean of many is a prediction. A state's shares are as the DFT code divides it among the atoms, and another division would give other shares. In 30 of the 114 cells in the mean, cutting 3 bonds or fewer would part the two films. The other 84 have a mean shift of −0.62 ± 0.10 V."}, "run_times": ["melt and quench of 2 cells with the learned potential PET-MAD, 64 runs (172 atoms): 2,128 to 6,033 s each on 4 vCPUs (AMD EPYC, Intel Xeon).", "r²SCAN relaxation, 127 runs (172 atoms): 105 to 955 s each on 16 vCPUs (AMD EPYC, Intel Xeon).", "HSE06 single point, 3 runs (172 atoms): 422 to 523 s each on 16 vCPUs (AMD EPYC, Intel Xeon)."]}